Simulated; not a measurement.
{"formula": "LiPb2InBr6", "space_group": "R3", "property": "orbital make-up of the electronic states", "method": {"name": "r²SCAN+rVV10, with Löwdin's projections of the states", "program": "our DFT code", "known_error": "In our tests on 61 crystals, our DFT code and VASP agreed within 0.05 eV on a centre and 1 point on a share nine times in ten, but another choice of orbitals often changes a share by 10 to 60% of itself, and typically moves a centre by 0.1 eV, or by 0.3 for an early metal's d and 0.7 for a metal's p."}, "notes": ["Our DFT code projects the states on free atoms' orbitals, made orthogonal by Löwdin's method, and our own script averages over energy, so counts and shares are approximate.", "A shell's centre is the mean energy of the middle 80% of its filled states, over all its element's atoms, and its marks are the means around their 10% and 90% points. Its count includes its share of the bonds, so a formally empty shell has one too.", "Energies are from the valence-band top, and states are counted down to −17 eV. A shell may have gaps between its marks, so its centre is a mean and needn't be a level. Weight in a distant band can pull a mark far out, and the centre too.", "The shares of the highest filled and the lowest empty state are means over any states that are degenerate with them. Those within 0.3 eV can differ, since a flatter band nearby can outweigh that state.", "The rest of the states lies in shells that aren't named, such as most elements' outer s, or in no orbital, as between the atoms. Most metals' empty p shells aren't projected on, so their neighbours' counts and shares take in part of that weight.", "These states are calculated without spin–orbit coupling, which would split Br 4p, In 5p and Pb 6p.", "The remaining notes are on the crystal's structure and ground state.", "Without spin–orbit coupling, the gap in r²SCAN+rVV10 of a halide of Tl or Pb is typically about 10% too narrow.", "With spin–orbit coupling a gap in r²SCAN+rVV10 is usually too narrow, so it needn't be nearer the real one than the gap without."], "values": {"filled_shells": {"Pb 6s": {"electrons_per_atom": 2.0, "centre_eV": -7.18, "lower_mark_eV": -8.6, "upper_mark_eV": -1.4}, "Pb 6p": {"electrons_per_atom": 1.4, "centre_eV": null, "lower_mark_eV": null, "upper_mark_eV": -2.2}, "In 5s": {"electrons_per_atom": 1.9, "centre_eV": -2.27, "lower_mark_eV": -4.5, "upper_mark_eV": -0.1}, "In 5p": {"electrons_per_atom": 0.8, "centre_eV": null, "lower_mark_eV": null, "upper_mark_eV": -1.9}, "Br 4p": {"electrons_per_atom": 5.4, "centre_eV": -2.39, "lower_mark_eV": -3.8, "upper_mark_eV": -1.3}}, "shares_within_0.3_eV_of_the_valence_band_top_percent": {"Br 4p": 52, "In 5s": 43, "Pb 6p": 1, "Pb 6s": 1, "the rest": 2}, "shares_within_0.3_eV_of_the_conduction_band_bottom_percent": {"Pb 6p": 68, "In 5p": 10, "Br 4p": 9, "the rest": 12}, "shares_of_the_highest_filled_state_percent": {"Br 4p": 54, "In 5s": 39, "Pb 6p": 3, "Pb 6s": 2, "In 5p": 1, "the rest": 2}, "shares_of_the_lowest_empty_state_percent": {"Pb 6p": 59, "In 5p": 19, "Br 4p": 9, "the rest": 12}}, "structure": {"cell": {"a": 7.477, "c": 20.636}, "sites": [["Li", "3a", 0, 0, 0], ["Pb", "3a", 0, 0, 0.1912], ["Pb", "3a", 0, 0, 0.6763], ["In", "3a", 0, 0, 0.4855], ["Br", "9b", 0.0256, 0.3551, 0.5951], ["Br", "9b", 0.0553, 0.693, 0.7524]], "relaxed_in": "r²SCAN+rVV10", "starting_structure": "a calculated one from the Alexandria database"}, "ground_state": {"method": "r²SCAN+rVV10", "program": "our DFT code", "energy_above_hull_meV_per_atom": 72, "magnetic_order": "none"}, "notes_on_the_results": {"notes": ["Part of Pb 6p lies far down, among the s bands, which pull its lower mark down to −14.4 eV, and can pull its centre too, which comes out at −4.41 eV, so neither is given as a value.", "Part of In 5p lies far down, among the s bands, which pull its lower mark down to −14.7 eV, and can pull its centre too, which comes out at −4.62 eV, so neither is given as a value."]}, "run_times": {"this_property": ["Our DFT code, r²SCAN+rVV10 single point with density of states (10 atoms, 4×4×4 k-mesh, 9×9×9 k-mesh for the density of states): 70 s on 16 vCPUs (Intel Xeon)."]}}